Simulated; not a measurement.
{"formula": "Hf2ON2", "space_group": "P1", "property": "point defect", "of": {"defect": "interstitial Hf"}, "method": {"name": "HSE06 supercell at one k-point, with the atoms held where r²SCAN left them after a search in PBEsol, and corrected for its size", "program": "VASP 6.6.1, with our DFT code for the band gap and the permittivities, and pydefect 0.10.1 for the correction"}, "notes": ["Charges from +4 to −4 were calculated, in a supercell of 80 atoms whose images lie 10.0 Å apart. There, at one mean-value k-point, away from Γ, VASP relaxed 23 defect structures with PBEsol, and then, with r²SCAN, the best at each charge that the defect held. A relaxation stops, often at its first step in the second functional, once it is predicted to gain under 4 meV more in the first or 8 meV in the second, and that gain is counted. One that runs out of steps may have up to 50 meV left. The size correction (after Kumagai and Oba) uses a static permittivity of 24 to 26 by axis.", "Each charge's spin was chosen at a k-point that splits degenerate levels, and in PBEsol unless another came close there, so a higher one may be the true one. Only its likeliest places were calculated, so a lower one may have been missed. Only the nearest neighbours are listed, so longer bonds may be left out.", "The remaining notes are on the crystal's structure and ground state.", "The gap in r²SCAN is typically 20 to 30% too narrow, by our tests."], "caution": "Some of these results are doubtful; see the notes after them.", "structure": {"cell": {"a": 8.684, "b": 8.703, "c": 8.708, "alpha": 109.33, "beta": 109.51, "gamma": 109.39}, "sites": [["Hf", "1a", 0, 0, 0], ["Hf", "1a", 0.0101, 0.5, 0.5016], ["Hf", "1a", 0.036, 0.2511, 0.7815], ["Hf", "1a", 0.2265, 0.4716, 0.2614], ["Hf", "1a", 0.2621, 0.2144, 0.4668], ["Hf", "1a", 0.2725, 0.7152, 0.9689], ["Hf", "1a", 0.3003, 0.0375, 0.7523], ["Hf", "1a", 0.4831, 0.7432, 0.7117], ["Hf", "1a", 0.5101, 0.001, 0.4894], ["Hf", "1a", 0.5303, 0.5073, 0.0077], ["Hf", "1a", 0.5488, 0.2533, 0.2856], ["Hf", "1a", 0.7275, 0.9585, 0.2493], ["Hf", "1a", 0.7551, 0.7825, 0.5299], ["Hf", "1a", 0.7696, 0.2968, 0.0369], ["Hf", "1a", 0.7929, 0.5306, 0.7409], ["Hf", "1a", 0.9803, 0.7546, 0.2206], ["O", "1a", 0.0552, 0.9895, 0.766], ["O", "1a", 0.0639, 0.7807, 0.0134], ["O", "1a", 0.2375, 0.7772, 0.7392], ["O", "1a", 0.2675, 0.2704, 0.7287], ["O", "1a", 0.2849, 0.238, 0.2262], ["O", "1a", 0.2885, 0.5127, 0.0482], ["O", "1a", 0.5558, 0.0291, 0.7769], ["O", "1a", 0.7884, 0.2304, 0.2672], ["N", "1a", 0.0089, 0.4627, 0.7349], ["N", "1a", 0.024, 0.5448, 0.2754], ["N", "1a", 0.2409, 0.9575, 0.475], ["N", "1a", 0.2532, 0.4657, 0.5156], ["N", "1a", 0.4645, 0.9669, 0.2257], ["N", "1a", 0.4765, 0.727, 0.45], ["N", "1a", 0.5003, 0.2602, 0.0321], ["N", "1a", 0.5177, 0.7343, 0.9622], ["N", "1a", 0.5436, 0.2743, 0.5446], ["N", "1a", 0.7433, 0.4907, 0.9544], ["N", "1a", 0.7447, 0.7663, 0.7746], ["N", "1a", 0.7518, 0.7271, 0.2706], ["N", "1a", 0.7752, 0.5336, 0.4843], ["N", "1a", 0.7886, 0.047, 0.5361], ["N", "1a", 0.9653, 0.2254, 0.984], ["N", "1a", 0.9786, 0.0157, 0.2351]], "relaxed_in": "r²SCAN", "starting_structure": "a calculated one from the Materials Project"}, "values": {"host_band_gap_eV": 3.16, "stable_charges": [4, 3, 2, 1, 0, -3, -4], "further_charges_may_be_stable": true, "transition_levels": [{"charges": "+4/+3", "above_valence_band_eV": 1.73, "below_conduction_band_eV": 1.43}, {"charges": "+3/+2", "above_valence_band_eV": 1.98, "below_conduction_band_eV": 1.17}, {"charges": "+2/+1", "above_valence_band_eV": 2.66, "below_conduction_band_eV": 0.5}, {"charges": "+1/0", "above_valence_band_eV": 2.8, "below_conduction_band_eV": 0.35}, {"charges": "0/-3", "above_valence_band_eV": 3.11, "below_conduction_band_eV": 0.05}, {"charges": "-3/-4", "above_valence_band_eV": 3.14, "below_conduction_band_eV": 0.02}]}, "ground_state": {"method": "r²SCAN", "program": "our DFT code", "energy_above_hull_meV_per_atom": 6, "magnetic_order": "none"}, "notes_on_the_results": {"notes": ["VASP then ran HSE06 on nine of the defect's structures and on the perfect cell, with the atoms held. Those are the states that were stable in r²SCAN or might become so, with any other spin that lay lowest in PBEsol but that neither of the two could hold, and the hybrid hasn't tested any other charge. The valence-band top is the perfect cell's highest level, moved by r²SCAN's step from its k-point to the true top, and the gap of 3.2 eV is HSE06's by our DFT code. These values leave out spin–orbit coupling, which hardly changes the ground state's gap.", "As the Fermi level rises through the gap, the defect's charge goes from +4 to +3, then +2, then +1, then 0, then −3, then −4. (+4/+3) lies 1.73 eV above the valence-band top and 1.43 eV below the conduction-band bottom. (+3/+2) lies 1.98 eV above the valence-band top and 1.17 eV below the conduction-band bottom. (+2/+1) lies 2.66 eV above the valence-band top and 0.50 eV below the conduction-band bottom. (+1/0) lies 2.80 eV above the valence-band top and 0.35 eV below the conduction-band bottom. (0/−3) lies 3.11 eV above the valence-band top and 0.05 eV below the conduction-band bottom. It takes more than one electron at once, but there the charge −1 lies 0.07 eV higher and −2 lies 0.04 eV higher, so near that a negative U isn't shown. (−3/−4) lies 3.14 eV above the valence-band top and 0.02 eV below the conduction-band bottom.", "Counting from the valence-band top, the study from r²SCAN's energies, in the same gap, has (+4/+3) at 1.66 eV; (+3/+2) at 1.93 eV; (+2/+1) at 2.63 eV; (+1/0) at 2.75 eV; (0/−2) at 3.06 eV; (−2/−3) at 3.10 eV; (−3/−4) at 3.12 eV.", "At a charge of +4, it has 5 N at 2.08 to 2.28 Å and 1 O at 2.19 Å. At a charge of +3, with one unpaired electron and 69% of the atoms' spin on two Hf, it has 5 N at 2.08 to 2.32 Å and 1 O at 2.17 Å. At a charge of +2, it has 5 N at 2.08 to 2.35 Å and 1 O at 2.16 Å. At a charge of +1, with one unpaired electron and 54% of the atoms' spin on two Hf, it has 5 N at 2.08 to 2.39 Å and 1 O at 2.23 Å. At a charge of 0, with two unpaired electrons and 53% of the atoms' spin on two Hf, it has 5 N at 2.19 to 2.30 Å, 1 O at 2.24 Å and 1 Hf at 2.65 Å.", "Where Hf has a partly filled d or f shell, its levels are less sure, since its structures and spins come from semilocal functionals, and a hybrid too can misplace such a shell. That near the conduction-band bottom, and at so high a charge, (0/−3) and (−3/−4) may not lie in the gap at all, given the error of the correction for the cell's size.", "In r²SCAN another spin lay about as low at a charge of 0. The hybrid may not have been run with that spin, so such a charge may be more stable than it seems here.", "The charge +1 is stable by only 0.07 eV, which is within this method's error, so it may not be stable at all. HSE06 often makes so wide a gap too narrow, by a few tenths of an eV or, in the widest, by over 2 eV, so levels may lie further from one edge or both than is given, and one just inside the true gap may be missed.", "The remaining notes are on the crystal's structure and ground state.", "The crystal lies 6 meV per atom above another structure of this formula, one from the Materials Project in space group P1 too but with its atoms arranged differently."], "on_the_method": {"known_error": "This sort of defect wasn't checked systematically, but donors' levels deeper than 0.1 eV were 0.3 eV from measured ones on average, and anion vacancies' 0.5 eV."}}, "run_times": {"this_property": ["Our DFT code, r²SCAN single point (40 atoms, 3×3×3 k-mesh): 17 s on 16 vCPUs (AMD EPYC).", "Our DFT code, HSE06 single point with band energies (40 atoms, 3×3×3 k-mesh, bands at 3 k-points): 11 min on 32 vCPUs (Intel Xeon).", "Our DFT code, r²SCAN single point with band energies (40 atoms, 48 k-points, bands at 4 k-points): 1.7 min on 16 vCPUs (Intel Xeon).", "Our DFT code, r²SCAN DFPT Γ-point phonons, permittivity and Born charges with their ground state (40 atoms, 3×3×3 k-mesh, further k-points of its own for the field's response): 9.5 min on 16 vCPUs (AMD EPYC).", "pydefect, finite-size charge corrections, 38 runs: 1 to 4 s each on 4 vCPUs, summing to 96 s.", "Its runs, timed or not, include those on the perfect crystal, and the semilocal search for the defect's structures."]}}